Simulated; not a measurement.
{"formula": "RbLaTa2O7", "space_group": "P4/mmm", "property": "electric field gradients and quadrupole couplings", "method": {"name": "r²SCAN", "program": "dft", "known_error": "In our tests on 74 crystals, 83 quadrupole couplings of various elements lay typically 10% from the measured ones, and within 25% four times in five, though small ones can be far off."}, "notes": ["The gradients are for atoms at rest. Vzz is the tensor's principal value of largest size. A coupling is the size of eQVzz/h, for the isotope's tabulated quadrupole moment Q (Stone, IAEA, INDC(NDS)-0833, 2021). A site's number counts its element's sites in the structure's order.", "Spin–orbit coupling is left out, which can move the gradients at and beside Ta. In our tests it moved some heavy elements' by next to nothing, and Bi's in Bi₂Se₃ by over half.", "The remaining notes are on the crystal's structure and ground state.", "The gap in r²SCAN is typically 20 to 30% too narrow, by our tests."], "caution": "Some of these results are doubtful; see the notes after them.", "values": {"sites": {"Rb": {"Vzz_1e21_V_per_m2": 2.0, "asymmetry": 0.0, "isotope": "87Rb", "quadrupole_coupling_size_MHz": 6.44, "highest_NQR_line_MHz": 3.22}, "La": {"Vzz_1e21_V_per_m2": 3.79, "asymmetry": 0.0, "Vzz_axis": "along c", "isotope": "139La", "quadrupole_coupling_size_MHz": 18.9, "highest_NQR_line_MHz": 4.04}, "Ta": {"Vzz_1e21_V_per_m2": -9.72, "asymmetry": 0.0, "isotope": "181Ta", "quadrupole_coupling_size_MHz": 745, "highest_NQR_line_MHz": 160}, "O1": {"Vzz_1e21_V_per_m2": 0.31, "asymmetry": 0.0, "isotope": "17O", "quadrupole_coupling_size_MHz": 0.189, "highest_NQR_line_MHz": 0.057}, "O2": {"Vzz_1e21_V_per_m2": -4.77, "asymmetry": 0.0, "isotope": "17O", "quadrupole_coupling_size_MHz": 2.95, "highest_NQR_line_MHz": 0.885}, "O3": {"Vzz_1e21_V_per_m2": -2.56, "asymmetry": 0.81, "isotope": "17O", "quadrupole_coupling_size_MHz": 1.58, "highest_NQR_line_MHz": 0.432}}}, "structure": {"cell": {"a": 3.876, "c": 11.238}, "sites": [["Rb", "1a", 0, 0, 0], ["La", "1b", 0, 0, 0.5], ["Ta", "2h", 0.5, 0.5, 0.2961], ["O", "1d", 0.5, 0.5, 0.5], ["O", "2h", 0.5, 0.5, 0.1375], ["O", "4i", 0, 0.5, 0.3345]], "relaxed_in": "r²SCAN", "starting_structure": "a calculated one from the Materials Project"}, "ground_state": {"method": "r²SCAN", "program": "dft", "energy_above_hull_meV_per_atom": 14, "magnetic_order": "none"}, "notes_on_the_results": {"notes": ["Where the asymmetry is near 1, Vzz's sign and axis say little."]}, "run_times": {"this_property": ["r²SCAN single point with electric field gradients (11 atoms, 256 k-points): 10 s on 4 vCPUs (AMD EPYC)."]}}